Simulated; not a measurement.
{"material": "amorphous Hf₅₃Zr₃₄Ti₁₃ oxide", "family": "amorphous high-κ oxides", "design": {"base": "Hf", "second": "Ti", "second_percent": 13, "third": "Zr", "third_percent": 34, "fourth": null, "fourth_percent": 0, "nitrogen": 0}, "nominal_atomic_percent": {"Hf": 17.67, "O": 66.67, "Ti": 4.33, "Zr": 11.33}, "method": "One cell of this glass, which learned potentials quenched from the melt and DFT then relaxed. One cell's values scatter about the glass's. Springs kept the hot anions from pairing. So fast a quench leaves more disorder than a real glass has, and the composition may really crystallise or unmix. VASP then calculated the cells in r²SCAN+rVV10 at one k-point, without spin. A cell counts as relaxed if no force is over 0.15 eV/Å. A learned potential proposes how the ions follow a strain or a field, and directions in which it slides are pinned. That can leave one cell's modulus a fifth too high. The moduli are Voigt's averages, an upper bound. Neighbours are counted within 1.32 times the cation's usual distance to its three nearest anions, and their means are over the cations. The mean bond length averages each kind of bond's median. The formation energy is from the elements' crystals and molecules, whose runs had their own cutoff and k-meshes, with no correction. The electrons' responses are plain r²SCAN's. The spectrum is of independent electrons on a finer mesh, with the empty bands raised by HSE06's shift. Tauc's line is fitted where α is 30,000 to 200,000 per cm, and no gap is given where it ends well below the cells' lowest transitions. The index is at 633 nm, from ε∞ in a finite field, with that spectrum's dispersion.", "check_against_measurements": {"summary": "Against measurements on dense films and bulk glasses of oxides and oxynitrides, this method's mean error, and its root-mean-square error in a change, were: density 1% low and 5% (45 cases); Young's modulus 18% low and 21% (29 cases); index 1% high and 3% (34 cases); dielectric constant κ 3% low and 37% (76 cases); Tauc gap 13% low and 23% (31 cases, and 1 with no value). Over amorphous materials of all sorts, they were 1% high and 2% for 50 bond lengths, and 1% high and 13% for 53 coordination numbers. No formation energy or thermal conductivity was compared.", "properties": {"density": {"bar": "met", "least_change_taken_as_resolved": "12%"}, "Young's modulus": {"bar": "missed, with an error in a change of 21% (23% among films), against a bar of 11% and 64% for predicting no change", "least_change_taken_as_resolved": "26%"}, "refractive index": {"bar": "missed, with an error in a change of 4.1% among films, against a bar of 3.5% and 19% for predicting no change", "least_change_taken_as_resolved": "7%"}, "dielectric constant κ": {"bar": "missed, with an error in a change of 37% (45% among films), against a bar of 15% and 90% for predicting no change", "least_change_taken_as_resolved": "57%"}, "Tauc gap": {"bar": "missed, with an error in a change of 23%, against a bar of 9% and 39% for predicting no change", "least_change_taken_as_resolved": "26%"}, "mean bond length": {"bar": "missed, with an error in a change of 2.7% among films, against a bar of 2% and 22% for predicting no change", "least_change_taken_as_resolved": "4%"}, "mean coordination number": {"bar": "missed, with an error in a change of 13% (15% among films), against a bar of 10% and 69% for predicting no change", "least_change_taken_as_resolved": "17%"}}}, "known_limit": "In the comparison with measurements, five of nine films with much La or Zr had a calculated κ of 1.6 to 1.8 times the measured one, though two of LaLuO₃ had a third too little. So a rise in κ that comes from adding either may not be real.", "atoms_in_the_cell": {"Hf": 18, "O": 66, "Ti": 4, "Zr": 11}, "density_g_per_cm3": 7.835, "youngs_modulus_gpa": 165.248, "mean_coordination": 6.636, "mean_bond_length_angstrom": 2.104, "formation_energy_ev_per_atom": -3.684, "static_dielectric_constant": 22.29, "refractive_index": 2.197, "tauc_gap_ev": 4.656, "bulk_modulus_gpa": 129.822, "shear_modulus_gpa": 64.156, "electronic_dielectric_constant": 4.667, "hse06_gap_between_levels_at_gamma_ev": 4.465, "failures": [], "structure_from_the_learned_potential": {"cubic_cell_side_angstrom": 10.539, "positions_angstrom": {"Hf": [[8.044, 4.865, 8.107], [7.295, 7.572, 2.329], [0.963, 4.923, 6.381], [7.08, 1.676, 8.962], [6.613, 8.324, 8.82], [8.64, 9.962, 0.277], [8.63, 1.73, 5.916], [3.823, 7.755, 0.77], [1.527, 0.125, 0.988], [9.587, 10.428, 3.466], [3.749, 4.846, 3.49], [1.075, 2.807, 3.697], [0.868, 10.341, 6.283], [9.815, 5.505, 3.38], [6.253, 9.964, 5.852], [3.957, 2.292, 0.24], [1.193, 7.734, 9.177], [3.153, 2.218, 6.342]], "O": [[8.86, 2.746, 9.393], [9.11, 6.655, 1.74], [3.015, 5.767, 7.061], [7.549, 8.099, 0.204], [0.565, 9.402, 2.458], [8.341, 9.386, 2.237], [3.026, 8.615, 2.559], [10.151, 9.046, 5.0], [2.41, 1.429, 4.606], [3.286, 0.97, 1.724], [8.804, 1.566, 2.69], [2.095, 8.784, 5.469], [1.043, 6.28, 2.502], [5.331, 9.637, 7.67], [2.476, 1.064, 9.864], [0.326, 6.109, 10.206], [0.637, 1.43, 2.282], [0.253, 6.532, 4.945], [4.478, 3.438, 7.203], [5.034, 1.454, 5.685], [7.436, 8.38, 6.663], [5.318, 8.089, 2.131], [3.577, 5.887, 1.763], [8.474, 7.122, 8.536], [0.626, 6.639, 7.484], [10.455, 1.182, 4.88], [6.25, 3.91, 9.283], [7.498, 2.886, 4.575], [7.684, 1.312, 0.477], [6.328, 5.942, 1.439], [10.128, 8.56, 10.238], [0.167, 9.098, 7.662], [6.205, 5.298, 7.028], [2.741, 6.521, 10.004], [4.475, 9.832, 4.606], [4.893, 7.698, 5.944], [2.556, 0.531, 7.223], [10.511, 3.959, 2.283], [2.544, 3.597, 2.314], [8.554, 5.914, 6.325], [3.187, 6.775, 4.346], [5.49, 5.265, 4.558], [5.474, 6.651, 9.138], [10.307, 0.69, 0.023], [10.143, 1.198, 7.324], [6.48, 8.296, 4.2], [7.57, 10.146, 9.173], [2.344, 9.055, 10.465], [5.073, 1.314, 9.422], [3.376, 4.028, 10.016], [7.545, 3.108, 7.125], [2.444, 4.031, 4.95], [0.763, 3.33, 10.489], [1.733, 3.251, 7.375], [7.97, 0.135, 4.831], [7.27, 0.768, 7.075], [8.024, 3.787, 1.681], [8.271, 5.226, 10.101], [2.858, 8.405, 7.998], [5.924, 0.611, 2.735], [7.978, 6.294, 3.858], [4.889, 3.018, 3.759], [4.942, 8.99, 10.113], [5.547, 3.118, 1.21], [10.359, 3.97, 4.86], [10.028, 4.234, 7.676]], "Ti": [[9.159, 6.857, 10.443], [3.181, 7.486, 6.404], [6.768, 4.532, 0.542], [4.513, 8.192, 3.818]], "Zr": [[1.802, 5.033, 0.802], [9.594, 7.682, 6.602], [9.587, 2.535, 0.992], [6.893, 2.288, 2.642], [0.257, 2.598, 8.662], [1.363, 7.941, 3.681], [5.924, 3.528, 5.711], [4.451, 5.083, 8.527], [3.746, 10.109, 8.9], [4.212, 1.027, 3.57], [6.773, 6.634, 5.51]]}}, "structure_relaxed_by_dft": {"cubic_cell_side_angstrom": 10.501, "positions_angstrom": {"Hf": [[8.067, 4.85, 8.093], [7.272, 7.567, 2.337], [0.955, 4.876, 6.401], [7.02, 1.719, 8.928], [6.594, 8.309, 8.783], [8.581, 9.962, 0.267], [8.612, 1.744, 5.91], [3.869, 7.713, 0.732], [1.475, 0.105, 0.951], [9.543, 10.394, 3.448], [3.723, 4.815, 3.475], [1.053, 2.771, 3.691], [0.907, 10.329, 6.204], [9.754, 5.462, 3.407], [6.233, 9.953, 5.816], [3.876, 2.295, 0.262], [1.2, 7.736, 9.133], [3.16, 2.216, 6.317]], "O": [[8.83, 2.721, 9.341], [9.105, 6.658, 1.768], [3.006, 5.712, 7.033], [7.533, 8.085, 0.204], [0.563, 9.359, 2.437], [8.304, 9.363, 2.228], [3.02, 8.545, 2.531], [10.132, 9.036, 4.975], [2.363, 1.341, 4.625], [3.234, 0.918, 1.697], [8.743, 1.542, 2.64], [2.109, 8.743, 5.422], [1.052, 6.195, 2.519], [5.309, 9.603, 7.624], [2.376, 1.123, 9.802], [0.344, 6.143, 10.198], [0.616, 1.417, 2.248], [0.244, 6.507, 4.943], [4.5, 3.411, 7.184], [5.022, 1.437, 5.643], [7.424, 8.357, 6.644], [5.312, 8.102, 2.126], [3.588, 5.858, 1.747], [8.475, 7.092, 8.518], [0.638, 6.605, 7.473], [10.409, 1.212, 4.826], [6.268, 3.879, 9.244], [7.481, 2.86, 4.541], [7.596, 1.346, 0.475], [6.292, 5.959, 1.422], [10.106, 8.584, 10.218], [0.238, 9.067, 7.615], [6.2, 5.297, 7.024], [2.752, 6.51, 9.938], [4.449, 9.782, 4.594], [4.874, 7.655, 5.935], [2.578, 0.514, 7.199], [10.429, 3.913, 2.326], [2.536, 3.55, 2.29], [8.554, 5.889, 6.307], [3.158, 6.717, 4.325], [5.457, 5.251, 4.536], [5.469, 6.62, 9.167], [10.241, 0.732, 10.473], [10.128, 1.158, 7.275], [6.458, 8.278, 4.198], [7.524, 10.128, 9.129], [2.381, 9.039, 10.405], [5.007, 1.326, 9.401], [3.36, 4.029, 9.963], [7.535, 3.125, 7.08], [2.44, 3.953, 4.947], [0.741, 3.367, 10.468], [1.749, 3.205, 7.386], [7.953, 0.141, 4.821], [7.223, 0.798, 7.054], [7.958, 3.812, 1.713], [8.271, 5.208, 10.097], [2.885, 8.36, 7.96], [5.875, 0.581, 2.718], [7.925, 6.259, 3.848], [4.857, 2.986, 3.734], [4.961, 8.978, 10.061], [5.491, 3.125, 1.188], [10.319, 3.943, 4.884], [10.026, 4.182, 7.691]], "Ti": [[9.135, 6.858, 10.429], [3.16, 7.442, 6.381], [6.731, 4.536, 0.541], [4.484, 8.15, 3.799]], "Zr": [[1.805, 5.04, 0.78], [9.576, 7.673, 6.584], [9.526, 2.556, 0.99], [6.83, 2.27, 2.612], [0.304, 2.491, 8.68], [1.351, 7.886, 3.654], [5.923, 3.52, 5.678], [4.436, 5.073, 8.493], [3.737, 10.095, 8.858], [4.156, 0.987, 3.542], [6.753, 6.612, 5.509]]}}, "run_times": ["melt and quench on the learned potential PET-MAD-S 1.6 (with VASP's single points, to correct its pressure), 6 runs (99 to 102 atoms): 3,839 to 7,076 s each on 4 vCPUs (AMD EPYC, Intel Xeon).", "r²SCAN+rVV10 relaxation in VASP, 6 runs (99 to 102 atoms): 350 to 1,188 s each on 16 vCPUs (AMD EPYC, Intel Xeon).", "r²SCAN response to a field in VASP, 4 runs (99 to 102 atoms): 940 to 2,162 s each on 16 vCPUs (AMD EPYC, Intel Xeon).", "r²SCAN+rVV10 force constants in VASP, 4 runs (99 to 102 atoms): 641 to 1,168 s each on 16 vCPUs (AMD EPYC, Intel Xeon).", "r²SCAN+rVV10 elastic constants in VASP, 6 runs (99 to 102 atoms): 1,153 to 1,868 s each on 16 vCPUs (AMD EPYC, Intel Xeon).", "HSE06 levels in VASP, 4 runs (99 to 102 atoms): 186 to 313 s each on 16 vCPUs (AMD EPYC, Intel Xeon).", "r²SCAN optical spectrum in VASP, 4 runs (99 to 102 atoms): 614 to 1,248 s each on 16 vCPUs (AMD EPYC)."]}